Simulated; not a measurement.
{"formula": "NiPd5", "space_group": "Cmmm", "property": "a calculation that gave no result", "of": {"calculation": "small strains"}, "method": {"name": "small strains, for the crystal as relaxed in r²SCAN", "program": "The DFT code for the ground state"}, "notes": ["The remaining notes are on the crystal's structure and ground state.", "r²SCAN can give a metal moments that are too large, or that the real one lacks, and can choose the wrong order."], "caution": "The crystal's structure or ground state is in some doubt; see the notes after the results.", "structure": {"cell": {"a": 3.857, "b": 11.526, "c": 3.872}, "sites": [["Ni", "2a", 0, 0, 0], ["Pd", "2c", 0.5, 0, 0.5], ["Pd", "4i", 0, 0.3378, 0], ["Pd", "4j", 0, 0.1631, 0.5]], "relaxed_in": "r²SCAN", "starting_structure": "a calculated one from the Alexandria database"}, "ground_state": {"method": "r²SCAN", "program": "dft", "energy_above_hull_meV_per_atom": 24, "magnetic_order": "ferromagnetic", "kind_of_order_is_decided_in_this_method": false}, "notes_on_the_results": {"notes": ["A strained cell's electrons did not reach self-consistency.", "The remaining notes are on the crystal's structure and ground state.", "Another structure of this formula, one from Alexandria in space group P4/mmm, lies 20 meV per atom below the crystal.", "The magnetic order is undecided, since the lowest states are too close to rank with confidence."]}, "run_times": {"this_calculation": ["r²SCAN relaxation in a fixed cell for the elastic constants, 6 runs (6 atoms, 18×18×18 k-mesh, spin-polarised): from 83 s (4 steps) to 1.9 min (6 steps) on 16 vCPUs (AMD EPYC), summing to 9.5 min.", "r²SCAN relaxation in a fixed cell for the elastic constants, 2 runs (6 atoms, 18×18×18 k-mesh, spin-polarised, 3 steps): 5.4 to 13 min each on 16 vCPUs (AMD EPYC).", "r²SCAN relaxation in a fixed cell for the elastic constants, with its SCF unconverged, 4 runs (6 atoms, 18×18×18 k-mesh, spin-polarised): 14 to 28 min each on 16 vCPUs (AMD EPYC), summing to 82 min.", "Together these used 29 vCPU-hours."]}}